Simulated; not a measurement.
{"formula": "Nb4Mn2Si5", "space_group": "Ibam", "property": "magnetic ground state among collinear orders", "method": {"name": "r²SCAN", "program": "dft", "known_error": "On metals of V to Ni other than oxides and halides in our tests, it told rightly whether a magnet has a net moment or is an antiferromagnet in 82 of 96, made strong magnets' net moments 14% too large on average, and gave moments to 13 of 22 that have no magnetic order. Its competing phases and elements may have used any of our builds. Put on one zero, their energies agreed within 0.13 meV per atom in nine of ten, but about one magnetic run in fifty ended in another state."}, "notes": ["The moments are spins alone, and a site's is that within a sphere whose radius is about 0.4 of its atom's shortest bond.", "A label such as Nb1 counts that element's sites, in the structure's order.", "Plain r²SCAN's moments in the antiferromagnetic metals that we tested were about right where the measured ones are large, but 1 to 2 μB too high where those are about 2 μB or less. Plain r²SCAN also gives moments, small or large, to many metals that have no magnetic order."], "caution": "Some of these results are doubtful; see the notes after them.", "values": {"magnetic_order": "antiferromagnetic", "kind_of_order_is_decided_in_this_method": true, "net_moment_μB_per_formula_unit": 0.0, "site_moments_μB": {"Nb1": [0.06, -0.06], "Mn": [2.7, -2.7], "Si2": [0.03, -0.03]}, "list_of_orders": [{"order": "the ground state's order (spins opposed in none of the Mn–Mn pairs at 2.49 Å, all at 4.37 Å and all at 6.23 Å)", "energy_meV_per_magnetic_atom": -15.9}, {"order": "spins opposed in none of the Mn–Mn pairs at 2.49 Å, half at 4.37 Å and all at 6.23 Å", "energy_meV_per_magnetic_atom": -0.8}, {"order": "parallel spins", "energy_meV_per_magnetic_atom": 0}, {"order": "spins opposed in none of the Mn–Mn pairs at 2.49 Å, none at 4.37 Å and all at 6.23 Å", "energy_meV_per_magnetic_atom": 3.7}, {"order": "spins opposed in all of the Mn–Mn pairs at 2.49 Å, all at 4.37 Å and none at 6.23 Å", "energy_meV_per_magnetic_atom": 244}]}, "structure": {"cell": {"a": 7.91, "b": 16.14, "c": 4.986}, "sites": [["Nb", "8j", 0.1128, 0.1417, 0], ["Nb", "8j", 0.2438, 0.4368, 0], ["Mn", "8g", 0, 0.3062, 0.25], ["Si", "4a", 0, 0, 0.25], ["Si", "8j", 0.0814, 0.5704, 0], ["Si", "8j", 0.2045, 0.782, 0]], "relaxed_in": "r²SCAN", "starting_structure": "a calculated one from the Alexandria database"}, "ground_state": {"method": "r²SCAN", "program": "dft", "energy_above_hull_meV_per_atom": 23}, "notes_on_the_results": {"notes": ["By their coarse meshes of k-points, the list's energies can be several meV off.", "Spins are parallel out to 2.49 Å, and opposed in all of the Mn–Mn pairs at 4.35 Å and in none at 4.99 Å. The spins form alternating (110) layers, 2.8 to 4.4 Å apart.", "This is the lowest state found from 23 collinear starts. The list's distances and energies, per Mn, are from rougher runs with fewer k-points, on the structure relaxed from parallel spins. With the two compared states relaxed and with the full k-points, this state lies 15.8 meV per Mn below parallel spins. The list leaves out further states, from +9.8 up."]}}